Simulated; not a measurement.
{"formula": "BiCu3S3", "space_group": "P2_12_12_1", "property": "a U for most anions' p and metals' d shells, and the gap", "method": {"name": "ACBN0, starting from the crystal as relaxed in r²SCAN", "program": "Octopus 16.4; Quantum ESPRESSO 7.5", "run_in": "PBEsol+U by ACBN0", "as_run": ["Octopus calculated a U, less its J, for each shell below, from its own orbitals and occupations by ACBN0, self-consistently in PBEsol, without spin or spin–orbit coupling and with no atom moved."], "by_quantity": ["band gap: PBEsol with ACBN0's U's"], "in_general": "ACBN0 gives most anions' p shells and most metals' filled or filling d shells a U, from their Hartree–Fock energy, self-consistently in PBEsol without spin–orbit coupling. Its orbitals aren't orthogonalised, which can change gaps by 1 eV. A magnet starts from its ground state's order, and its orbitals' states aren't searched. On 67 crystals, four magnetic, our tests missed measured gaps by 0.5 eV on average, and by up to 2.4. Octopus calculates the U's and the bands, and Quantum ESPRESSO checks the gap with the same U's. Our own scripts read the gaps from them."}, "notes": ["Octopus calculated a U, less its J, for each shell below, from its own orbitals and occupations by ACBN0, self-consistently in PBEsol, without spin or spin–orbit coupling and with no atom moved.", "The band edges were sought on the k-mesh, and at the ground state's own edges and nearest valleys."], "structure": {"cell": {"a": 6.659, "b": 7.73, "c": 10.46}, "sites": [["Bi", "4a", 0.1232, 0.1961, 0.263], ["Cu", "4a", 0.0256, 0.5599, 0.5417], ["Cu", "4a", 0.0645, 0.1734, 0.5962], ["Cu", "4a", 0.1282, 0.3637, 0.9145], ["S", "4a", 0.0932, 0.8088, 0.4271], ["S", "4a", 0.1019, 0.8271, 0.0585], ["S", "4a", 0.118, 0.5514, 0.7491]], "relaxed_in": "r²SCAN", "starting_structure": "a measured one from the Crystallography Open Database"}, "values": {"band_gap_by_ACBN0_in_eV": 1.52, "mean_U_of_the_most_electronegative_anion's_p_shell_by_ACBN0_in_eV": 1.3}, "notes_on_the_results": {"notes": ["Hubbard U: Bi 5d 15.59, Cu1 3d 9.36, Cu2 3d 9.50, Cu3 3d 9.39, S1 3p 1.28, S2 3p 1.21 and S3 3p 1.28 eV. No other shell gets one. A state counts towards a U by its share on that shell, so the U is smaller, often by half, where the shell's band mixes with another.", "Band gap: those U's give 1.52 eV (Quantum ESPRESSO, which checks it, gives 1.54 eV). It is indirect, and the least direct one is 1.65 eV. In plain PBEsol, on the same structure, the gap is 0.77 eV."]}, "run_times": {"this_calculation": ["Octopus, PBEsol ACBN0 self-consistent DFT+U ground state with a second run without U (28 atoms, 2×2×2 k-mesh, 40×46×62 real-space grid): 6.2 h on 32 vCPUs (Intel Xeon)."]}}